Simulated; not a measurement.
{"material": "amorphous SiO₂/largely crystalline HfO₂ with an oxide layer of 75% Ca and 25% P", "family": "dipole layers between amorphous silica and largely crystalline hafnia", "design": {"dopant": "P", "codopant": "Ca", "share": 75}, "added_cations_1e14_per_cm2": {"Ca": 5.44, "P": 1.81}, "method": "Learned potentials made this structure. NEP89 quenched the two films, and PET-MAD relaxed them, and then, with every mass set to 25 u, melted the middle of the stack at 5000 K, held it at 3200 K for 4.5 ps, cooled it to 1400 K in 9 ps and then to 100 K, and relaxed it. r²SCAN at 500 eV (PAW, Γ point, dipole correction) then relaxed it for up to 12 steps, towards 0.12 eV/Å. Atoms tagged 0 stayed where the potentials put them, and those tagged 2 moved as one body. The undoped stacks' and crystalline oxides' values were calculated beforehand in the DFT code, with the same PAW files. A threshold shift is the vacuum step of a blank, which is the same stack with a layer of HfO₂, less this stack's. In trials with P alone, no chain of bonds joined the silica to the hafnia in 3 of 16 cells. The shift of such a cell is that of two separate faces with the oxide between them, and not of a bonded gate stack.", "check_against_measurements": "This method missed its check: for six elements, differences between mean shifts were 0.32 V off, where 0.25 was allowed and predicting no change gives 0.44. That supports a large change's direction, and not its size. The other quantities are unchecked. No measured shift was compared for Ca. No measured shift was compared for P.", "limits": "There is no silicon channel, gate metal or fixed charge, and the layer was put at the interface by hand. The potentials have no explicit long-range electrostatics. PET-MAD's energies favour large dipoles more than r²SCAN's do, so it probably exaggerates differences between layers. The slab's free faces can set its gap. The melt's height is fixed by an assumed volume for each oxide, which the added thickness mostly repeats.", "note": "This is one small glass. Its step scatters from glass to glass by 0.6 to 1.2 V, depending on the layer, so only the mean of many is a prediction. A state's shares are as the DFT code divides it among the atoms, and another division would give other shares.", "zero_of_the_shifts": "The blank only adds HfO₂ to HfO₂, which should shift nothing, yet its vacuum step lies 0.26 ± 0.05 V from that of the stack with no layer, for an unknown cause. So the zero of these shifts is unsure by about that much, and those from the blank were mostly more negative than the measured ones.", "threshold_shift_of_all_cells_V": {"mean": -0.69, "standard_error": 0.088, "cells": 128, "mean_from_the_stack_with_no_layer": -0.425}, "r2SCAN": {"vacuum_step_hafnia_less_silica_eV": -0.688, "slab_gap_eV": 4.279, "highest_filled_state_shares": {"Si": 0.0, "O": 0.93, "Hf": 0.04, "Ca": 0.02, "P": 0.0}, "lowest_empty_state_shares": {"Si": 0.0, "O": 0.4, "Hf": 0.6, "Ca": 0.0, "P": 0.0}, "threshold_shift_V": -0.274, "largest_force_left_eV_per_angstrom": 0.062, "dopants": {"Ca": {"effective_coordination_number": 4.91, "oxygen_bond_angstrom": 2.356, "share_of_its_oxygens_on_Si": 0.52, "share_of_its_oxygens_on_Hf": 0.36}, "P": {"effective_coordination_number": 3.89, "oxygen_bond_angstrom": 1.536, "share_of_its_oxygens_on_Si": 0.25, "share_of_its_oxygens_on_Hf": 0.38}}, "Si_O_Si_bridges": 44, "oxygens_on_one_Si": 8, "O_O_bonds": 0}, "structure_from_the_learned_potentials": {"cell_angstrom": [10.5, 10.5, 29.0], "elements": "Si O Si O O Si Si O Si O O O O Si O Si O O O O Si O Si O O Si Si Si O O O O Si O O Si O O O Si O O O Si O Si O O O O O O O Si Si O O O O O O O Si Si Si O Si O O Si O O Hf Hf Hf Hf Hf O O O Hf Hf O Hf Hf O O O O O O Hf O O O O O O Hf Hf O Hf O O O O O O Hf O O O Hf O Hf O Hf Hf O O O O O Hf O Hf O O O O O Hf Hf O Hf Hf O O O O O O O O Ca O Ca O P P Ca O O O Ca O Ca O O Ca O O O", "tags": "1111001010010000000001011110000101010010101000101011001100011111111100112221222221112211211212121111121211121212221211212212121212211221211121221111111111111111111", "positions_angstrom": [[7.056, 4.719, 9.143], [7.073, 4.374, 12.428], [9.461, 1.267, 11.159], [9.889, 0.065, 12.188], [0.617, 8.298, 5.758], [5.634, 7.336, 8.438], [5.494, 4.782, 12.77], [6.863, 6.361, 8.888], [9.703, 8.998, 11.677], [8.092, 10.269, 7.834], [0.619, 5.64, 5.893], [4.824, 7.786, 9.766], [3.835, 1.949, 5.267], [0.667, 4.243, 6.723], [4.625, 6.351, 7.612], [8.202, 0.136, 6.239], [4.425, 3.103, 7.509], [7.179, 9.641, 5.427], [0.771, 4.534, 8.322], [8.822, 2.155, 8.468], [4.677, 1.736, 8.347], [4.732, 5.856, 11.723], [8.435, 2.931, 7.101], [3.7, 0.298, 11.993], [5.235, 5.215, 14.302], [3.931, 6.934, 10.815], [2.826, 1.014, 10.806], [1.352, 7.004, 6.353], [7.817, 1.752, 6.116], [5.42, 7.312, 5.266], [9.778, 3.491, 6.401], [10.29, 8.968, 10.154], [3.579, 0.453, 5.91], [5.696, 9.382, 12.453], [2.006, 3.444, 6.291], [4.099, 9.368, 12.609], [9.753, 10.49, 5.759], [1.272, 7.04, 7.987], [3.399, 8.084, 11.866], [5.799, 8.831, 5.832], [1.903, 2.142, 11.371], [2.869, 7.014, 5.805], [10.446, 1.043, 9.88], [7.788, 0.97, 8.882], [6.238, 1.427, 8.671], [0.658, 9.84, 6.255], [5.951, 3.867, 9.893], [2.009, 0.063, 5.701], [8.402, 4.692, 10.115], [0.725, 9.852, 7.864], [7.962, 0.809, 10.495], [6.89, 7.276, 13.584], [3.978, 0.544, 7.488], [3.627, 3.347, 6.113], [0.321, 6.238, 12.109], [2.167, 10.267, 9.987], [5.976, 8.555, 7.425], [4.214, 4.76, 5.514], [7.401, 4.099, 7.624], [1.664, 5.728, 12.822], [8.12, 8.758, 11.799], [4.005, 1.702, 9.842], [8.535, 4.298, 11.675], [1.296, 5.916, 9.158], [7.065, 8.72, 13.048], [2.804, 6.009, 9.956], [0.654, 10.148, 9.437], [9.546, 5.276, 12.469], [4.566, 9.791, 5.349], [4.319, 6.324, 6.009], [9.14, 2.74, 11.745], [0.375, 6.113, 10.454], [6.853, 4.368, 22.202], [9.44, 2.615, 23.301], [4.19, 9.617, 23.294], [2.69, 4.347, 17.995], [9.442, 9.615, 23.298], [8.294, 0.868, 23.726], [5.444, 6.116, 21.718], [2.722, 6.117, 21.913], [1.606, 4.368, 22.205], [5.281, 6.092, 19.533], [4.067, 4.35, 19.69], [10.417, 2.657, 19.529], [9.44, 6.114, 23.3], [5.484, 4.371, 23.677], [9.425, 7.774, 19.496], [1.289, 4.344, 20.069], [0.234, 7.87, 23.667], [6.399, 2.525, 18.116], [8.966, 2.534, 18.046], [1.607, 7.868, 22.197], [8.529, 7.563, 16.456], [8.292, 4.368, 23.729], [1.52, 9.582, 18.123], [0.233, 4.363, 23.675], [6.565, 9.572, 18.096], [9.328, 0.851, 19.834], [2.552, 7.703, 18.265], [2.503, 0.992, 18.178], [1.347, 0.902, 19.983], [6.856, 7.863, 22.199], [6.778, 6.178, 18.114], [2.719, 2.62, 21.917], [6.602, 0.864, 20.058], [1.27, 2.618, 18.033], [7.297, 4.197, 16.248], [0.195, 2.61, 21.719], [5.08, 2.598, 19.592], [7.974, 6.114, 21.907], [9.164, 9.799, 17.894], [5.441, 2.626, 21.718], [6.857, 0.868, 22.199], [2.719, 9.618, 21.906], [0.006, 9.674, 19.538], [5.483, 0.869, 23.666], [7.822, 0.872, 18.297], [5.366, 9.601, 19.683], [8.293, 7.861, 23.726], [6.552, 4.338, 20.003], [7.969, 2.62, 21.912], [3.043, 7.872, 23.724], [4.042, 0.648, 19.477], [4.19, 2.619, 23.303], [1.289, 6.116, 18.006], [1.604, 0.868, 22.199], [1.405, 7.836, 20.059], [3.043, 0.866, 23.725], [3.049, 8.112, 16.235], [0.192, 9.619, 21.713], [5.484, 7.868, 23.67], [7.883, 7.996, 18.211], [7.66, 4.149, 18.141], [3.043, 4.371, 23.734], [4.192, 6.118, 23.303], [0.133, 6.078, 19.658], [5.442, 9.614, 21.71], [3.815, 2.564, 17.906], [7.561, 9.737, 14.291], [6.588, 7.852, 20.1], [0.199, 6.113, 21.72], [9.326, 4.633, 19.299], [0.233, 0.863, 23.673], [7.966, 9.615, 21.917], [3.093, 6.013, 14.732], [10.472, 7.811, 12.491], [9.706, 9.354, 15.628], [4.632, 3.423, 12.574], [2.748, 9.441, 15.456], [7.678, 0.802, 14.767], [5.979, 2.079, 11.482], [6.809, 1.643, 13.835], [2.932, 4.393, 16.109], [4.088, 8.078, 19.499], [5.574, 2.926, 15.677], [9.165, 0.976, 14.875], [2.76, 4.083, 11.586], [3.883, 6.131, 18.013], [3.723, 9.315, 14.208], [7.049, 6.201, 15.428], [3.176, 0.152, 16.308], [1.33, 9.457, 14.992], [7.061, 0.905, 16.19]]}, "structure_after_r2SCAN": {"cell_angstrom": [10.5, 10.5, 29.0], "elements": "Si O Si O O Si Si O Si O O O O Si O Si O O O O Si O Si O O Si Si Si O O O O Si O O Si O O O Si O O O Si O Si O O O O O O O Si Si O O O O O O O Si Si Si O Si O O Si O O Hf Hf Hf Hf Hf O O O Hf Hf O Hf Hf O O O O O O Hf O O O O O O Hf Hf O Hf O O O O O O Hf O O O Hf O Hf O Hf Hf O O O O O Hf O Hf O O O O O Hf Hf O Hf Hf O O O O O O O O Ca O Ca O P P Ca O O O Ca O Ca O O Ca O O O", "tags": "1111001010010000000001011110000101010010101000101011001100011111111100112221222221112211211212121111121211121212221211212212121212211221211121221111111111111111111", "positions_angstrom": [[7.053, 4.723, 9.13], [7.084, 4.246, 12.365], [9.442, 1.175, 11.155], [9.823, -0.075, 12.133], [0.617, 8.298, 5.758], [5.634, 7.336, 8.438], [5.489, 4.732, 12.626], [6.863, 6.361, 8.888], [9.673, 8.884, 11.554], [8.092, 10.269, 7.834], [0.619, 5.64, 5.893], [4.79, 7.752, 9.74], [3.835, 1.949, 5.267], [0.667, 4.243, 6.723], [4.625, 6.351, 7.612], [8.202, 0.136, 6.239], [4.425, 3.103, 7.509], [7.179, 9.641, 5.427], [0.771, 4.534, 8.322], [8.822, 2.155, 8.468], [4.677, 1.736, 8.347], [4.634, 5.767, 11.63], [8.435, 2.931, 7.101], [3.703, 0.256, 11.945], [5.322, 5.153, 14.162], [3.864, 6.868, 10.729], [2.831, 1.0, 10.778], [1.352, 7.004, 6.353], [7.817, 1.752, 6.116], [5.42, 7.312, 5.266], [9.778, 3.491, 6.401], [10.444, 8.851, 10.13], [3.579, 0.453, 5.91], [5.651, 9.183, 12.09], [2.006, 3.444, 6.291], [4.084, 9.258, 12.4], [9.753, 10.49, 5.759], [1.272, 7.04, 7.987], [3.257, 8.03, 11.702], [5.799, 8.831, 5.832], [1.872, 2.1, 11.333], [2.869, 7.014, 5.805], [10.421, 0.953, 9.877], [7.788, 0.97, 8.882], [6.238, 1.427, 8.671], [0.658, 9.84, 6.255], [5.944, 3.886, 9.882], [2.009, 0.063, 5.701], [8.419, 4.646, 10.077], [0.725, 9.852, 7.864], [7.941, 0.791, 10.483], [6.872, 6.984, 13.027], [3.978, 0.544, 7.488], [3.627, 3.347, 6.113], [0.273, 6.172, 12.112], [2.215, 10.267, 9.924], [5.976, 8.555, 7.425], [4.214, 4.76, 5.514], [7.401, 4.099, 7.624], [1.614, 5.682, 12.816], [8.098, 8.635, 11.407], [4.002, 1.718, 9.833], [8.546, 4.194, 11.612], [1.256, 5.904, 9.148], [7.014, 8.476, 12.63], [2.757, 5.938, 9.897], [0.696, 10.103, 9.43], [9.49, 5.195, 12.492], [4.566, 9.791, 5.349], [4.319, 6.324, 6.009], [9.204, 2.677, 11.704], [0.335, 6.06, 10.459], [6.616, 3.978, 21.69], [9.203, 2.225, 22.788], [3.952, 9.227, 22.781], [2.514, 3.959, 17.521], [9.205, 9.225, 22.786], [8.056, 0.478, 23.214], [5.206, 5.726, 21.205], [2.485, 5.727, 21.4], [1.369, 3.978, 21.692], [5.079, 5.745, 19.008], [3.864, 4.027, 19.155], [10.183, 2.278, 19.02], [9.202, 5.724, 22.787], [5.247, 3.981, 23.164], [9.194, 7.366, 18.935], [1.077, 3.964, 19.562], [-0.004, 7.48, 23.154], [6.153, 2.191, 17.589], [8.731, 2.14, 17.563], [1.369, 7.478, 21.684], [8.509, 7.154, 15.932], [8.055, 3.978, 23.216], [1.24, 9.205, 17.615], [-0.004, 3.973, 23.162], [6.334, 9.157, 17.562], [9.09, 0.458, 19.328], [2.316, 7.346, 17.823], [2.269, 0.625, 17.774], [1.092, 0.516, 19.501], [6.618, 7.473, 21.686], [6.599, 5.786, 17.645], [2.482, 2.23, 21.404], [6.373, 0.483, 19.529], [1.035, 2.252, 17.532], [7.225, 3.83, 15.742], [-0.042, 2.22, 21.206], [4.882, 2.226, 19.105], [7.737, 5.724, 21.394], [8.916, 9.418, 17.384], [5.203, 2.236, 21.205], [6.619, 0.478, 21.686], [2.482, 9.228, 21.393], [-0.266, 9.284, 19.034], [5.245, 0.479, 23.153], [7.577, 0.492, 17.778], [5.159, 9.206, 19.169], [8.056, 7.471, 23.214], [6.327, 3.949, 19.513], [7.731, 2.23, 21.399], [2.806, 7.482, 23.211], [3.818, 0.228, 19.03], [3.953, 2.229, 22.79], [1.096, 5.73, 17.488], [1.366, 0.478, 21.686], [1.166, 7.446, 19.556], [2.806, 0.476, 23.212], [2.868, 7.884, 15.86], [-0.046, 9.229, 21.2], [5.246, 7.478, 23.157], [7.672, 7.591, 17.618], [7.454, 3.775, 17.638], [2.805, 3.981, 23.221], [3.954, 5.728, 22.79], [-0.084, 5.683, 19.145], [5.205, 9.224, 21.198], [3.558, 2.17, 17.545], [7.536, 9.417, 13.907], [6.379, 7.48, 19.587], [-0.039, 5.723, 21.207], [9.123, 4.241, 18.786], [-0.004, 0.473, 23.16], [7.728, 9.225, 21.404], [3.256, 5.822, 14.754], [10.315, 7.714, 12.496], [9.706, 9.038, 15.211], [4.636, 3.348, 12.518], [2.682, 9.223, 15.076], [7.574, 0.479, 14.414], [5.944, 1.984, 11.36], [6.838, 1.327, 13.389], [3.029, 3.892, 15.659], [3.869, 7.675, 19.032], [5.266, 2.803, 15.211], [9.036, 0.67, 14.686], [2.704, 4.038, 11.62], [3.668, 5.802, 17.434], [3.838, 9.119, 14.004], [7.647, 5.627, 14.555], [3.049, -0.096, 15.971], [1.338, 9.291, 14.441], [6.792, 0.545, 15.735]]}, "run_times": ["melt and quench of 2 cells with the learned potential PET-MAD, 64 runs (163 atoms): 2,156 to 5,299 s each on 4 vCPUs (AMD EPYC, Intel Xeon).", "r²SCAN relaxation, 128 runs (163 atoms): 114 to 1,486 s each on 16 vCPUs (AMD EPYC, Intel Xeon).", "HSE06 single point, 4 runs (163 atoms): 415 to 686 s each on 16 vCPUs (AMD EPYC, Intel Xeon)."]}